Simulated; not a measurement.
{"formula": "LiBaPuBr6", "space_group": "P-31c", "property": "orbital make-up of the electronic states", "method": {"name": "r²SCAN+U (U = 1 eV on Pu), with Löwdin's projections of the states", "program": "dft", "known_error": "We haven't tested it with a U on an f shell, and without a U another choice of orbitals often changes a share by 10 to 60% of itself, and typically moves a centre by 0.1 eV, or by 0.3 for an early metal's d and 0.7 for a metal's p."}, "notes": ["The DFT code projects the states on free atoms' orbitals, made orthogonal by Löwdin's method, and our own script averages over energy, so counts and shares are approximate.", "A shell's centre is the mean energy of the middle 80% of its filled states, over all its element's atoms, and its marks are the means around their 10% and 90% points. Its count includes its share of the bonds, so a formally empty shell has one too.", "Energies are from the valence-band top, and states are counted down to −12 eV, or −17 for Ba 5p, Pu 6d and Br 4p. A shell may have gaps between its marks, so its centre is a mean and needn't be a level. Weight in a distant band can pull a mark far out, and the centre too.", "The U lowers the filled states of the shell that it acts on and raises the empty ones, so these figures depend on its size.", "In reality the 5f states of Pu are much changed by spin–orbit coupling and by correlation, which are left out, so their figures are only a rough guide.", "The shares of the highest filled and the lowest empty state are means over any states that are degenerate with them. Those within 0.3 eV can differ, since a flatter band nearby can outweigh that state.", "The rest of the states lies in shells that aren't named, such as most elements' outer s, or in no orbital, as between the atoms. Most metals' empty p shells aren't projected on, so their neighbours' counts and shares take in part of that weight.", "The empty d shell of Ba is projected on for the shares, and not for the counts.", "The d shells of Ba and Pu are wide enough to take in part of the neighbours' states, so their weight in the filled states can be too high.", "These states are calculated without spin–orbit coupling, which would split Ba 5p and Br 4p.", "The remaining notes are on the crystal's structure and ground state.", "With spin–orbit coupling a gap in r²SCAN+U is usually too narrow, so it needn't be nearer the real one than the gap without.", "r²SCAN+U can choose the wrong magnetic order, or give one to a crystal that really has none."], "caution": "The crystal's structure or ground state is in some doubt; see the notes after the results.", "structure": {"cell": {"a": 7.278, "c": 13.966}, "sites": [["Li", "2c", "1/3", "2/3", 0.25], ["Ba", "2b", 0, 0, 0], ["Pu", "2d", "2/3", "1/3", 0.25], ["Br", "12i", 0.0117, 0.3678, 0.1347]], "relaxed_in": "r²SCAN+U (U = 1 eV on Pu)", "starting_structure": "a calculated one from the Alexandria database"}, "values": {"filled_shells": {"Ba 5p": {"electrons_per_atom": 6.0, "centre_eV": -12.19, "lower_mark_eV": -12.8, "upper_mark_eV": -12.2}, "Pu 6d": {"electrons_per_atom": 1.8, "centre_eV": null, "lower_mark_eV": null, "upper_mark_eV": -1.7}, "Pu 5f": {"electrons_per_atom": 5.2, "centre_eV": -0.56, "lower_mark_eV": -1.9, "upper_mark_eV": 0.0}, "Br 4p": {"electrons_per_atom": 5.5, "centre_eV": -1.97, "lower_mark_eV": -2.9, "upper_mark_eV": -1.2}}, "shares_within_0.3_eV_of_the_valence_band_top_percent": {"Pu 5f": 88, "Br 4p": 11, "the rest": 1}, "shares_within_0.3_eV_of_the_conduction_band_bottom_percent": {"Pu 5f": 92, "Br 4p": 6, "Ba 5d": 1, "the rest": 1}, "shares_of_the_highest_filled_state_percent": {"Pu 5f": 98, "Br 4p": 1}, "shares_of_the_lowest_empty_state_percent": {"Pu 5f": 92, "Br 4p": 5, "Ba 5d": 1, "the rest": 1}, "other_spins_edge_below_the_valence_band_top_eV": 1.06, "other_spins_edge_above_the_conduction_band_bottom_eV": 1.69, "top_and_bottom_have_opposite_spins": false}, "ground_state": {"method": "r²SCAN+U", "program": "dft", "energy_above_hull_meV_per_atom": 33, "magnetic_order": "ferromagnetic", "kind_of_order_is_decided_in_this_method": false}, "notes_on_the_results": {"notes": ["Part of Pu 6d lies far down, among the s bands, which pull its lower mark down to −14.2 eV, and can pull its centre too, which comes out at −4.66 eV, so neither is given as a value.", "The highest energy at which Ba 5p holds most of the states is −12.17 eV, and the next band begins 8.75 eV above that.", "The remaining notes are on the crystal's structure and ground state.", "The ground state's moments on plutonium are the spins alone, without the orbital moments that spin–orbit coupling brings. The real moments on plutonium, and their order, may be quite different, or they may vanish.", "The magnetic order is undecided, since the lowest states are too close to rank with confidence. The spins lie 7.3 Å or more apart and hardly couple, so they would be paramagnetic at all but the lowest temperatures.", "An order of the f orbitals strains the crystal by up to 0.4% and shifts atoms by up to 0.01 Å, which is averaged out in the structure that is given.", "The electrons with a U may settle in several states, and this is the lowest that a search found in this cell."]}, "run_times": {"this_property": ["r²SCAN+U single point with density of states, 2 runs (18 atoms, 48 k-points, 324-point k-mesh for the density of states, spin-polarised): 2.7 to 3.5 min each on 16 vCPUs (Intel Xeon).", "Of these, the runs added for the analysis of the shells (methods run: r²SCAN+U) used 43 vCPU-minutes.", "Of these, the runs added for the analysis of the band edges (methods run: r²SCAN+U) used 56 vCPU-minutes.", "A calculation may also rest on runs that weren't added for it."]}}